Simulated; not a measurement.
{"formula": "K2ScSbTe4", "space_group": "P2/m", "property": "spin–orbit splittings at the band edges", "method": {"name": "r²SCAN with spin–orbit coupling", "program": "dft", "known_error": "In our tests on 11 semiconductors with no atom heavier than tellurium, r²SCAN's split-off energies were typically 5% under the measured ones (in Carrier and Wei, arXiv:cond-mat/0403409), while its gaps are usually too narrow, and its spin splittings have had only one test against measurement (Sakano et al., arXiv:1205.3005)."}, "notes": ["The bands, and so the gap, were made self-consistent with spin–orbit coupling, with no atom moved.", "The crystal has an inversion, which with time reversal keeps every level twofold, so no band's spins are split.", "Coordinates of k are in the reciprocal axes of the conventional cell.", "The remaining notes are on the crystal's structure and ground state.", "The gap in r²SCAN+rVV10 is typically 20 to 30% too narrow, by our tests.", "With spin–orbit coupling a gap in r²SCAN+rVV10 is usually too narrow, so it needn't be nearer the real one than the gap without."], "structure": {"cell": {"a": 7.628, "b": 4.361, "c": 8.443, "beta": 107.07}, "sites": [["K", "1a", 0, 0, 0], ["K", "1e", 0.5, 0.5, 0], ["Sc", "1f", 0, 0.5, 0.5], ["Sb", "1g", 0.5, 0, 0.5], ["Te", "2m", 0.2251, 0, 0.701], ["Te", "2n", 0.2541, 0.5, 0.2946]], "relaxed_in": "r²SCAN+rVV10", "starting_structure": "a calculated one from the Alexandria database"}, "values": {"r²SCAN_gap_without_the_coupling_eV": 1.43, "r²SCAN_gap_with_the_coupling_eV": 1.25, "valence_top_at": "zone-boundary point k = (0.5, 0, 0)", "conduction_bottom_at": "zone-boundary point k = (0.5, 0, 0)", "valence_spin_splitting_meV": 0, "valence_spin_splitting_coefficient_α_eV_Å": 0, "conduction_spin_splitting_meV": 0, "conduction_spin_splitting_coefficient_α_eV_Å": 0}, "ground_state": {"method": "r²SCAN+rVV10", "program": "dft", "energy_above_hull_meV_per_atom": 1, "magnetic_order": "none"}, "notes_on_the_results": {"notes": ["Without the coupling, the valence edge at the zone-boundary point k = (0.5, 0, 0) has three levels within 759 meV. With it, the second pair of levels there lies 415 meV lower than the first, and the third 1.05 eV lower. The closest fit to one threefold level has a split-off energy of 644 meV. That doesn't count as a value, since levels so far apart may be unrelated, and fit by chance.", "Without the coupling, the conduction edge at the zone-boundary point k = (0.5, 0, 0) has three levels within 363 meV. With it, the second pair of levels there lies 273 meV higher than the first, and the third 455 meV higher. The closest fit to one threefold level has a split-off energy of 240 meV. That doesn't count as a value, since levels so far apart may be unrelated, and fit by chance."]}, "run_times": {"this_property": ["r²SCAN single point, 2 runs (8 atoms): 10 s (36 k-points) and 21 s (140 k-points) on 4 vCPUs (Intel Xeon).", "r²SCAN single point with band energies, 3 runs (8 atoms, 36 k-points): from 13 s (bands at 15 k-points) to 28 s (bands at 96 k-points) on 4 vCPUs (Intel Xeon), summing to 58 s.", "r²SCAN+SOC single point with band energies (8 atoms, 36 k-points, with a search for the band edges over many further k-points): 7 s on 16 vCPUs (AMD EPYC).", "Together these used 7.8 vCPU-minutes."]}}